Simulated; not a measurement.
{"formula": "LaCu2Ga", "space_group": "P6_3/mmc", "property": "plasma frequency and Fermi velocity", "method": {"name": "r²SCAN", "program": "The DFT code and BoltzTraP2 26.3.1", "known_error": "In our tests on 28 metals, its plasma frequencies missed the measured ones by 13% in the median and were mostly too high, most of all in the magnets Fe and FeSn, at 1.7 and 2.6 times the measured."}, "notes": ["BoltzTraP2 interpolated the bands from 120 irreducible k-points. The sums over the Fermi surface are at 300 K, without spin–orbit coupling. The plasma frequency is Drude's, unscreened. All electrons are taken to have one mean free path λ, which isn't calculated. Correlations that make electrons heavier are left out.", "These are the figures of the magnetic order that is given, and can change much with that order."], "caution": "The crystal's structure or ground state is in some doubt; see the notes after the results.", "structure": {"cell": {"a": 4.225, "c": 10.096}, "sites": [["La", "2c", "1/3", "2/3", 0.25], ["Cu", "4f", "1/3", "2/3", 0.5464], ["Ga", "2a", 0, 0, 0]], "relaxed_in": "r²SCAN", "starting_structure": "a calculated one from the Alexandria database"}, "values": {"plasma_frequency_eV": 4.31, "rms_fermi_velocity_1e5_m_per_s": 4.19, "resistivity_times_mean_free_path_1e-16_ohm_m2": 14.0, "lowest_plasma_frequency_eV": 3.12, "highest_plasma_frequency_eV": 4.79, "resistivity_times_mean_free_path_along_best_axis_1e-16_ohm_m2": 12.8, "resistivity_times_mean_free_path_along_worst_axis_1e-16_ohm_m2": 17.0, "spin_polarisation_of_current_percent": 4}, "ground_state": {"method": "r²SCAN", "program": "dft", "energy_above_hull_meV_per_atom": 47, "magnetic_order": "ferromagnetic", "kind_of_order_is_decided_in_this_method": false}, "notes_on_the_results": {"notes": ["The plasma frequency is 4.79 eV in the ab plane and 3.12 along c, with a root mean square of 4.31.", "The resistivity times λ is 12.8 × 10⁻¹⁶ Ω m² in the ab plane and 17.0 along c, with a harmonic mean of 14.0.", "The mean plasma frequency is 3.10 eV for the majority spin and 2.99 eV for the minority spin, which add in squares. In these sums the two spins have 0.52 and 0.27 states per eV and atom, with root-mean-square velocities of 3.72 and 4.98 × 10⁵ m/s. With one relaxation time, the current's spin polarisation is 4%, in favour of the majority spin.", "The remaining notes are on the crystal's structure and ground state.", "The magnetic order is undecided, since the lowest states are too close to rank with confidence. DFT often gives a metal weak moments that the real one lacks, so this one's may not be real."]}, "run_times": {"this_property": ["r²SCAN single point with band energies, 3 runs (8 atoms, 720 k-points, spin-polarised): from 22 s (bands at 48 k-points) to 68 s (bands at 320 k-points) on 16 vCPUs (Intel Xeon), summing to 2.2 min.", "BoltzTraP2, band interpolation and Boltzmann transport, 2 runs (8 atoms, 12 bands): 11 s (48 irreducible k-points) and 11 s (120 irreducible k-points) on 4 vCPUs (AMD EPYC).", "Together these used 36 vCPU-minutes."]}}